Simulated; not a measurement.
{"formula": "NH4B3H8", "space_group": "Cmcm", "property": "band gap under pressure", "method": {"name": "r²SCAN+rVV10, from cells of slightly less and more volume with the shape and atoms relaxed, at 0 K", "program": "dft", "known_error": "In our tests of r²SCAN on nine mostly stiff crystals without moments, the gap's dE/d ln V was on average 1.0 eV from the measured one and its dE/dP 7 meV per GPa, though a soft crystal's error per GPa can be many times that."}, "notes": ["Its molecules, chains or layers are only weakly bound to one another, so the modulus, and any slope per GPa, is rough.", "The remaining notes are on the crystal's structure and ground state.", "In a crystal of molecules, the gap in r²SCAN+rVV10 was typically 35 to 45% narrower than by G₀W₀ in our tests."], "caution": "Some of these results are doubtful; see the notes after them.", "values": {"gap_slope_with_pressure_meV_per_GPa": 42.5, "gap_slope_with_log_volume_eV": -0.7, "least_direct_gap_slope_with_log_volume_eV": -0.07, "hydrostatic_bulk_modulus_GPa": 16.6}, "structure": {"cell": {"a": 6.782, "b": 8.241, "c": 8.245}, "sites": [["N", "4c", 0, 0.199, 0.25], ["H", "8f", 0, 0.1282, 0.1479], ["H", "8f", 0, 0.3394, 0.578], ["H", "8g", 0.1234, 0.2709, 0.25], ["H", "8g", 0.1494, 0.5361, 0.25], ["H", "16h", 0.1501, 0.1396, 0.5902], ["B", "4c", 0, 0.6142, 0.25], ["B", "8f", 0, 0.2, 0.6411]], "relaxed_in": "r²SCAN+rVV10", "starting_structure": "a measured one from the Crystallography Open Database"}, "ground_state": {"method": "r²SCAN+rVV10", "program": "dft", "energy_above_hull_meV_per_atom": 58, "band_gap_eV": 5.88, "magnetic_order": "none"}, "notes_on_the_results": {"notes": ["With 2% less and more volume (steps of 0.02 in ln V), and the shape and atoms relaxed, the pressure changes by +0.35 and −0.31 GPa, which is a bulk modulus of 16.6 GPa. Each 1% of volume changes a by 0.34%, b by 0.36% and c by 0.30%.", "The r²SCAN+rVV10 gap changes by +14 meV when squeezed and by −14 meV when stretched, so dE/d ln V is −0.70 eV and dE/dP is 42.5 meV per GPa.", "The least direct gap changes by +1 meV when squeezed and by −2 meV when stretched, so its dE/d ln V is −0.07 eV and its dE/dP is 4.5 meV per GPa.", "Its elastic constants didn't settle whether the structure is mechanically stable, and these results are for it with its symmetry kept.", "A slope of under 1 eV in the volume is within the method's error, so even its sign is unsure.", "The remaining notes are on the crystal's structure and ground state.", "Its volume ends 7% smaller than in the measured structure from which it began. The calculation leaves out thermal and zero-point expansion."]}, "run_times": {"this_property": ["r²SCAN+rVV10 relaxation in a fixed cell, 8 runs (32 atoms, 192 k-points): from 7 s (1 step) to 37 s (6 steps) on 16 vCPUs (Intel Xeon), summing to 2.0 min.", "r²SCAN+rVV10 single point with band energies, 3 runs (32 atoms, 48 k-points, bands at 42 k-points): 6 to 9 s each on 16 vCPUs (Intel Xeon), summing to 23 s.", "Together these used 38 vCPU-minutes."]}}